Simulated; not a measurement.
{"formula": "Ba3Bi2O7", "space_group": "I4/mmm", "property": "Bader charges", "method": {"name": "r²SCAN, with Bader's analysis of the density", "program": "our DFT code", "known_error": "In our tests on over 100 crystals, our DFT code's and VASP's mean charges of an element differed by 0.01 e in the median, and by about 0.3 e at most, in perchlorates, where our DFT code's match a calculation with all the electrons."}, "notes": ["Sites are numbered by element in the order of the structure's list, and are given only where an element's atoms differ by 0.05 e or more.", "A Bader charge is not an oxidation state: in a salt it's usually smaller, and in an alloy it also counts how the atoms share the space.", "Our own script averages the atoms' charges, and gives any maximum of the density on a bond between two like atoms of a non-metal or metalloid to those atoms.", "Electrons between the atoms, as in an electride, count as an atom's unless the density has a maximum there.", "The values leave out spin–orbit coupling."], "caution": "The crystal's structure or ground state is in some doubt; see the notes after the results.", "values": {"mean_charges_e": {"Ba": 1.58, "Bi": 2.2, "O": -1.31}, "charges_of_unlike_sites_e": {"Ba1": 1.62, "Ba2": 1.56, "O1": -1.28, "O2": -1.35, "O3": -1.29}, "mean_basin_volumes_Å3": {"Ba": 25.1, "Bi": 14.1, "O": 15.5}}, "structure": {"cell": {"a": 4.376, "c": 22.163}, "sites": [["Ba", "2a", 0, 0, 0], ["Ba", "4e", 0, 0, 0.186], ["Bi", "4e", 0, 0, 0.3998], ["O", "2b", 0, 0, 0.5], ["O", "4e", 0, 0, 0.3006], ["O", "8g", 0, 0.5, 0.0987]], "relaxed_in": "r²SCAN", "starting_structure": "a calculated one from the Alexandria database"}, "ground_state": {"method": "r²SCAN", "program": "our DFT code", "energy_above_hull_meV_per_atom": 21, "magnetic_order": "none"}, "notes_on_the_results": {"notes": ["The remaining notes are on the crystal's structure and ground state.", "The crystal lies 21 meV per atom above another structure of this formula, one built by analogy with a form of Ba₃Sn₂O₇, in space group P2_1/m.", "By the formula's charges, its Bi has a partly filled s shell, so in the real crystal those ions may split into two valences and open a gap. In our tests BaBiO₃, SrBiO₃ and BiO₂ were metals with one Bi site, but had gaps in lower forms with two."]}, "run_times": {"this_property": ["Our DFT code, r²SCAN single point with Bader charges (12 atoms, 512 k-points): 22 s on 4 vCPUs (AMD EPYC)."]}}